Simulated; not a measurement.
{"formula": "BiRuO4", "space_group": "P2_1/c", "property": "phonon spectrum", "method": {"name": "harmonic phonons by finite displacements in r²SCAN", "program": "Our DFT code for the forces and phonopy 4.13 for the interpolation, with our own scripts for the force constants and sums", "known_error": "In our tests of r²SCAN, 11 of 136 crystals with a measured structure had an imaginary mode, and in 7 crystals whose lowest mode was at 20i to 73i cm⁻¹, VASP's lay within 9 cm⁻¹ of it."}, "notes": ["The force constants are from frozen waves at 8 distinct wavevectors, on a superlattice that is at least 10 Å across.", "The LO–TO splitting is from Born charges and ε∞ found by perturbation theory in our DFT code with PBEsol+U, on the crystal as relaxed in PBEsol+U, with a U of 3.5 eV on Ru, so the longitudinal modes and the highest frequency are less sure than the rest.", "The zone's boundary is listed only where a wave doubles the cell.", "The dispersion's lines are in the reciprocal axes of the conventional cell, and run from Γ up to the wave that doubles the primitive cell. A point with * is interpolated, which is least sure for the lowest branches, and can make a real mode imaginary. At ζ = 0 the longitudinal modes have their shift for that direction. A mode with * that lies below the lowest calculated one may be the interpolation's own error.", "A negative frequency is an imaginary one.", "Wavevectors q are in the reciprocal axes of the conventional cell.", "The vibrations are calculated without spin–orbit coupling, which can shift them with such heavy atoms.", "The remaining notes are on the crystal's structure and ground state.", "The magnetic orders were compared without spin–orbit coupling, which is strong on Ru, and can change which is lowest.", "r²SCAN can choose the wrong magnetic order, or give one to a crystal that really has none."], "caution": "Some of these results are doubtful; see the notes after them.", "structure": {"cell": {"a": 7.479, "b": 5.468, "c": 7.553, "beta": 101.46}, "sites": [["Bi", "4e", 0.164, 0.218, 0.3905], ["Ru", "4e", 0.3352, 0.7345, 0.2031], ["O", "4e", 0.1096, 0.5298, 0.1791], ["O", "4e", 0.1789, 0.0026, 0.134], ["O", "4e", 0.3295, 0.6565, 0.9502], ["O", "4e", 0.4431, 0.0879, 0.7874]], "relaxed_in": "r²SCAN", "starting_structure": "a calculated one from the Alexandria database"}, "values": {"has_imaginary_modes": true, "most_imaginary_frequency_cm-1": -15, "most_imaginary_at": "q = (1/2, 0, 0)", "highest_frequency_cm-1": 732, "optical_frequencies_at_gamma_cm-1": [50, 54, 61, 84, 86, 88, 89, 94, 95, 107, 119, 129, 133, 133, 155, 160, 161, 166, 186, 202, 203, 218, 218, 228, 237, 238, 249, 272, 272, 282, 284, 287, 300, 310, 310, 316, 318, 328, 332, 342, 352, 359, 359, 362, 366, 393, 415, 420, 427, 432, 440, 446, 470, 479, 493, 514, 516, 526, 529, 539, 559, 596, 615, 617, 618, 666, 701, 711, 730], "frequencies_at_zone_boundary_cm-1": {"q = (1/2, 0, 0)": [-15, 42, 52, 54, 78, 79, 80, 85, 86, 94, 96, 100, 108, 118, 127, 127, 131, 141, 155, 156, 190, 196, 212, 212, 218, 226, 231, 236, 248, 251, 267, 267, 274, 282, 283, 286, 294, 310, 318, 332, 332, 343, 344, 352, 362, 362, 374, 384, 386, 409, 432, 442, 450, 451, 452, 477, 495, 504, 511, 526, 533, 541, 553, 560, 604, 613, 625, 651, 658, 707, 714, 727], "q = (0, 0, 1/2)": [40, 40, 57, 57, 65, 65, 81, 81, 88, 88, 104, 104, 109, 109, 139, 139, 149, 149, 173, 173, 181, 181, 196, 196, 221, 221, 228, 228, 242, 242, 275, 275, 281, 281, 305, 305, 311, 311, 326, 326, 336, 336, 350, 350, 360, 360, 393, 393, 407, 407, 415, 415, 438, 438, 468, 468, 493, 493, 501, 501, 572, 572, 585, 585, 602, 602, 624, 624, 688, 688, 713, 713], "q = (0, 1/2, 0)": [50, 50, 54, 54, 68, 68, 77, 77, 95, 95, 103, 103, 111, 111, 131, 131, 158, 158, 167, 167, 183, 183, 195, 195, 213, 213, 239, 239, 246, 246, 256, 256, 286, 286, 290, 290, 299, 299, 331, 331, 338, 338, 355, 355, 374, 374, 377, 377, 404, 404, 415, 415, 453, 453, 475, 475, 488, 488, 498, 498, 517, 517, 567, 567, 604, 604, 637, 637, 678, 678, 726, 726], "q = (1/2, 0, 1/2)": [51, 51, 62, 62, 72, 72, 79, 79, 95, 95, 109, 109, 113, 113, 142, 142, 152, 152, 172, 172, 180, 180, 194, 194, 220, 220, 232, 232, 247, 247, 264, 264, 290, 290, 304, 304, 311, 311, 327, 327, 337, 337, 342, 342, 371, 371, 393, 393, 400, 400, 416, 416, 452, 452, 462, 462, 508, 508, 517, 517, 579, 579, 585, 585, 594, 594, 628, 628, 685, 685, 713, 713], "q = (0, 1/2, 1/2)": [52, 52, 54, 54, 72, 72, 84, 84, 91, 91, 92, 92, 129, 129, 131, 131, 166, 166, 168, 168, 190, 190, 193, 193, 213, 213, 244, 244, 256, 256, 267, 267, 272, 272, 303, 303, 314, 314, 320, 320, 330, 330, 350, 350, 371, 371, 372, 372, 412, 412, 418, 418, 466, 466, 470, 470, 486, 486, 490, 490, 558, 558, 588, 588, 605, 605, 621, 621, 699, 699, 705, 705], "q = (1/2, 1/2, 1/2)": [54, 54, 57, 57, 73, 73, 87, 87, 98, 98, 104, 104, 127, 127, 141, 141, 169, 169, 172, 172, 193, 193, 204, 204, 213, 213, 240, 240, 257, 257, 265, 265, 275, 275, 289, 289, 318, 318, 324, 324, 332, 332, 342, 342, 358, 358, 377, 377, 413, 413, 415, 415, 449, 449, 449, 449, 503, 503, 510, 510, 560, 560, 578, 578, 611, 611, 624, 624, 702, 702, 704, 704], "q = (1/2, 1/2, 0)": [54, 54, 59, 59, 67, 67, 82, 82, 94, 94, 113, 113, 114, 114, 134, 134, 155, 155, 167, 167, 196, 196, 201, 201, 213, 213, 238, 238, 249, 249, 261, 261, 278, 278, 287, 287, 304, 304, 322, 322, 340, 340, 348, 348, 358, 358, 380, 380, 410, 410, 420, 420, 432, 432, 458, 458, 501, 501, 511, 511, 527, 527, 565, 565, 592, 592, 648, 648, 676, 676, 727, 727]}, "dispersion_cm-1": {"(ζ, 0, 0)": {"ζ = 0": [0, 0, 0, 50, 54, 61, 84, 86, 88, 89, 94, 104, 119, 128, 129, 133, 133, 155, 160, 161, 166, 186, 202, 204, 218, 218, 237, 237, 238, 249, 272, 272, 282, 284, 287, 300, 310, 311, 318, 322, 328, 332, 342, 359, 359, 362, 366, 385, 393, 415, 420, 427, 432, 440, 470, 478, 493, 514, 516, 526, 529, 539, 548, 559, 596, 615, 617, 633, 666, 711, 712, 730], "ζ = 1/4*": [-15, 25, 52, 53, 57, 68, 83, 86, 88, 92, 96, 101, 110, 118, 128, 132, 139, 151, 152, 156, 185, 189, 207, 210, 217, 224, 229, 236, 242, 253, 267, 273, 279, 282, 284, 288, 303, 313, 320, 326, 331, 334, 343, 352, 358, 367, 371, 384, 390, 411, 426, 435, 435, 446, 469, 473, 494, 507, 513, 532, 532, 535, 555, 557, 600, 613, 622, 639, 665, 709, 712, 729], "ζ = 1/3*": [-16, 33, 52, 56, 68, 72, 82, 86, 86, 93, 99, 99, 108, 116, 127, 130, 136, 146, 154, 155, 189, 192, 210, 211, 217, 226, 228, 238, 241, 257, 262, 273, 276, 282, 283, 287, 299, 312, 319, 328, 331, 339, 343, 352, 358, 367, 373, 384, 388, 410, 430, 437, 440, 448, 463, 475, 495, 505, 512, 529, 533, 538, 555, 558, 602, 613, 624, 643, 663, 708, 713, 728], "ζ = 1/2": [-15, 42, 52, 54, 78, 79, 80, 85, 86, 94, 96, 100, 108, 118, 127, 127, 131, 141, 155, 156, 190, 196, 212, 212, 218, 226, 231, 236, 248, 251, 267, 267, 274, 282, 283, 286, 294, 310, 318, 332, 332, 343, 344, 352, 362, 362, 374, 384, 386, 409, 432, 442, 450, 451, 452, 477, 495, 504, 511, 526, 533, 541, 553, 560, 604, 613, 625, 651, 658, 707, 714, 727]}, "(0, ζ, 0)": {"ζ = 0": [0, 0, 0, 50, 54, 62, 84, 86, 88, 89, 94, 95, 107, 129, 129, 133, 155, 156, 160, 164, 166, 191, 202, 203, 218, 218, 228, 237, 244, 261, 272, 272, 282, 284, 300, 310, 310, 313, 316, 318, 332, 341, 342, 351, 359, 362, 366, 393, 409, 415, 420, 427, 439, 446, 452, 470, 479, 493, 514, 516, 529, 531, 559, 588, 596, 617, 618, 627, 666, 701, 711, 730], "ζ = 1/4*": [33, 42, 52, 55, 58, 68, 80, 81, 82, 97, 99, 104, 113, 115, 125, 140, 142, 154, 166, 168, 169, 187, 199, 208, 213, 223, 234, 235, 242, 257, 262, 268, 279, 294, 295, 301, 306, 309, 313, 327, 331, 332, 353, 356, 363, 365, 377, 378, 404, 407, 422, 424, 448, 449, 466, 466, 489, 489, 502, 515, 523, 527, 569, 572, 595, 604, 619, 639, 676, 691, 716, 732], "ζ = 1/2": [50, 50, 54, 54, 68, 68, 77, 77, 95, 95, 103, 103, 111, 111, 131, 131, 158, 158, 167, 167, 183, 183, 195, 195, 213, 213, 239, 239, 246, 246, 256, 256, 286, 286, 290, 290, 299, 299, 331, 331, 338, 338, 355, 355, 374, 374, 377, 377, 404, 404, 415, 415, 453, 453, 475, 475, 488, 488, 498, 498, 517, 517, 567, 567, 604, 604, 637, 637, 678, 678, 726, 726]}, "(0, 0, ζ)": {"ζ = 0": [0, 0, 0, 50, 54, 61, 84, 86, 89, 90, 94, 95, 108, 119, 129, 133, 133, 155, 160, 161, 166, 186, 202, 204, 218, 219, 237, 238, 246, 249, 272, 282, 284, 287, 300, 307, 310, 310, 318, 323, 328, 332, 342, 358, 359, 359, 362, 393, 406, 415, 420, 427, 432, 440, 455, 470, 491, 493, 514, 516, 526, 539, 559, 596, 603, 615, 617, 622, 666, 701, 711, 730], "ζ = 1/4*": [22, 34, 48, 58, 59, 61, 75, 85, 85, 91, 92, 98, 118, 121, 127, 133, 145, 152, 154, 169, 172, 188, 202, 209, 213, 219, 228, 238, 242, 246, 278, 279, 282, 288, 296, 307, 312, 313, 318, 330, 331, 338, 340, 355, 358, 361, 376, 392, 408, 409, 419, 425, 433, 439, 460, 470, 491, 495, 502, 515, 537, 550, 580, 588, 611, 613, 617, 622, 669, 702, 706, 727], "ζ = 1/2": [40, 40, 57, 57, 65, 65, 81, 81, 88, 88, 104, 104, 109, 109, 139, 139, 149, 149, 173, 173, 181, 181, 196, 196, 221, 221, 228, 228, 242, 242, 275, 275, 281, 281, 305, 305, 311, 311, 326, 326, 336, 336, 350, 350, 360, 360, 393, 393, 407, 407, 415, 415, 438, 438, 468, 468, 493, 493, 501, 501, 572, 572, 585, 585, 602, 602, 624, 624, 688, 688, 713, 713]}}, "density_of_states": {"bin_width_cm-1": 40, "percent_of_modes": [1, 8, 9, 7, 6, 7, 8, 8, 8, 5, 6, 5, 5, 3, 4, 4, 2, 3, 1], "percent_imaginary": "<0.1"}, "mean_frequency_cm-1": null, "zero_point_energy_meV_per_atom": null, "vibrational_entropy_J_per_K_mol_atoms": null, "isochoric_heat_capacity_J_per_K_mol_atoms": null}, "ground_state": {"method": "r²SCAN", "program": "our DFT code", "energy_above_hull_meV_per_atom": 0, "magnetic_order": "antiferromagnetic"}, "notes_on_the_results": {"notes": ["There are imaginary modes at 1 of the 8 wavevectors that were calculated. The lowest calculated mode is 15i cm⁻¹ at q = (1/2, 0, 0). It has 52% of its kinetic energy on Bi, 28% on Ru and 20% on O. O moves furthest. So the crystal would probably distort at 0 K, unless zero-point motion prevents it. Heat can make such a structure stable, which harmonic phonons can't show.", "The optical frequencies at Γ are without the shift of the longitudinal modes, which takes none above the highest.", "The sums over the modes don't count as values, since they need every mode to be real. With every imaginary mode taken as a real one of the same size, the sums over the zone give a mean frequency of 320 cm⁻¹, a zero-point energy of 59.5 meV per atom, and at 298 K an entropy of 22.6 and a heat capacity of 19.9 J/(K·mol of atoms).", "The forces are those of its calculated antiferromagnetic order at 0 K.", "The remaining notes are on the crystal's structure and ground state.", "The ground state's band edges weren't searched for again with spin–orbit coupling, so its gap with that may be too wide.", "Without a U, the gap in r²SCAN of a compound with moments on an open d shell can be several times too narrow."]}, "run_times": {"this_property": ["Our DFT code, r²SCAN single point, 163 runs (spin-polarised): from 1.9 min (48 atoms, 96 k-points) to 18 min (96 atoms, 48 k-points) on 16 vCPUs, summing to 16 h.", "Our DFT code, PBEsol+U single point, 2 runs (48 atoms, spin-polarised): 15 s (18 k-points) and 30 s (64 k-points) on 16 vCPUs (AMD EPYC).", "Our DFT code, PBEsol+U relaxation (48 atoms, 36 k-points, spin-polarised, 8 steps): 68 s on 16 vCPUs (AMD EPYC).", "Our DFT code, PBEsol+U single point with band energies, 3 runs (48 atoms, 64 k-points, spin-polarised): from 46 s (bands at 15 k-points) to 2.1 min (bands at 93 k-points) on 16 vCPUs (AMD EPYC), summing to 4.6 min.", "Our DFT code, PBEsol+U DFPT permittivity and Born charges with their ground state (48 atoms, 64 k-points, spin-polarised): 3.3 h on 32 vCPUs (Intel Xeon).", "phonopy, phonon spectrum and thermal properties from given force constants (24 atoms): 7 s on 4 vCPUs (AMD EPYC).", "phonopy, phonon density of states from given force constants (24 atoms): 3 s on 4 vCPUs (AMD EPYC).", "phonopy, phonon dispersion from given force constants (24 atoms): 1 s on 4 vCPUs (AMD EPYC).", "Together these used 359 vCPU-hours."]}}